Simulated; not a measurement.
{"formula": "Tl2TeBr6", "space_group": "P4/mnc", "property": "effective masses", "method": {"name": "r²SCAN+rVV10 without spin–orbit coupling or phonons, as the bare bands' conductivity masses, averaged over each edge's carriers at 300 K", "program": "The DFT code and BoltzTraP2 26.3.1"}, "notes": ["A carrier's mass is the harmonic mean over directions.", "The distance to the next band is the least at one k-point, among the states within 0.1 eV of the edge.", "Spin–orbit coupling on its heavy atoms can change the masses markedly.", "Spin–orbit coupling splits a degenerate valence top, and can make the holes' density-of-states mass lighter.", "The remaining notes are on the crystal's structure and ground state.", "Without spin–orbit coupling, the gap in r²SCAN+rVV10 of a halide of Tl or Pb is typically about 10% too narrow.", "With spin–orbit coupling a gap in r²SCAN+rVV10 is usually too narrow, so it needn't be nearer the real one than the gap without."], "caution": "Some of these results are doubtful; see the notes after them.", "structure": {"cell": {"a": 7.28, "c": 10.987}, "sites": [["Tl", "4d", 0, 0.5, 0.25], ["Te", "2a", 0, 0, 0], ["Br", "4e", 0, 0, 0.2476], ["Br", "8h", 0.2052, 0.3097, 0]], "relaxed_in": "r²SCAN+rVV10", "starting_structure": "a measured one from the Crystallography Open Database"}, "values": {"electron_mass_mₑ": 0.57, "electron_masses_by_direction_mₑ": {"in the ab plane": 0.62, "along c": 0.5}, "electron_density_of_states_mass_mₑ": 1.5, "effective_density_of_conduction_states_at_300_K_per_cm3": 4.7e+19, "conduction_bottom_at": "R", "distance_to_the_next_conduction_band_eV": 0.0, "hole_mass_mₑ": 3.3, "hole_masses_by_direction_mₑ": {"in the ab plane": 2.8, "along c": 5.1}, "hole_density_of_states_mass_mₑ": 7.7, "effective_density_of_valence_states_at_300_K_per_cm3": 5.4e+20, "valence_top_at": "M", "distance_to_the_next_valence_band_eV": 0.0}, "ground_state": {"method": "r²SCAN+rVV10", "program": "dft", "energy_above_hull_meV_per_atom": 0, "magnetic_order": "none"}, "notes_on_the_results": {"notes": ["Two bands meet at the conduction bottom.", "Two bands meet at the valence top."], "on_the_method": {"known_error": "We have no test on bands as narrow as its holes', whose masses depend strongly on the functional, and whose real carriers often hop as small polarons."}}, "run_times": {"this_property": ["r²SCAN+rVV10 single point with band energies, 6 runs (18 atoms, 36 k-points): from 10 s (bands at 18 k-points) to 38 s (bands at 320 k-points) on 16 vCPUs (AMD EPYC), summing to 2.5 min.", "r²SCAN+rVV10 single point with band energies (18 atoms, 36 k-points, bands at 1 k-point): 17 s on 4 vCPUs (AMD EPYC).", "BoltzTraP2, band interpolation and Boltzmann transport (18 atoms, 7 bands, 516 irreducible k-points): 8 s on 4 vCPUs (AMD EPYC).", "Together these used 41 vCPU-minutes."]}}